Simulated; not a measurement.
{"formula": "VRh", "space_group": "P4/mmm", "property": "electric field gradients and quadrupole couplings", "method": {"name": "r²SCAN", "program": "dft", "known_error": "In our tests on 74 crystals, 83 quadrupole couplings of various elements lay typically 10% from the measured ones, and within 25% four times in five, though small ones can be far off."}, "notes": ["The gradients are for atoms at rest. Vzz is the tensor's principal value of largest size. A coupling is the size of eQVzz/h, for the isotope's tabulated quadrupole moment Q (Stone, IAEA, INDC(NDS)-0833, 2021).", "The remaining notes are on the crystal's structure and ground state.", "A real form can lie above another if it is made at high pressure or temperature. DFT can also misrank two forms, as r²SCAN puts rutile above anatase, and hcp Co above bcc."], "caution": "Some of these results are doubtful; see the notes after them.", "structure": {"cell": {"a": 2.718, "c": 3.628}, "sites": [["V", "1a", 0, 0, 0], ["Rh", "1d", 0.5, 0.5, 0.5]], "relaxed_in": "r²SCAN", "starting_structure": "a measured one from the Crystallography Open Database"}, "values": {"sites": {"V": {"Vzz_1e21_V_per_m2": 1.09, "asymmetry": 0.0, "Vzz_axis": "along c", "isotope": "51V", "quadrupole_coupling_size_MHz": 1.38, "highest_NQR_line_MHz": 0.295}, "Rh": {"Vzz_1e21_V_per_m2": 5.08, "asymmetry": 0.0}}}, "ground_state": {"method": "r²SCAN", "program": "dft", "energy_above_hull_meV_per_atom": 43, "magnetic_order": "none"}, "notes_on_the_results": {"notes": ["By Löwdin's projections, V's d orbitals hold 3.85 electrons, and dxy + dx²−y² − (dxz + dyz)/2 − dz² is +0.16, with z along the axis of Vzz. These counts move charge from anions to cations, so they compare only between sites with like neighbours, and to about 0.03 electron. A positive imbalance makes Vzz more positive, but uneven p orbitals, which aren't counted, often outweigh it.", "At Rh, a coarser mesh of k-points may change the gradient by up to a quarter, or by 0.04 × 10²¹ V/m² where it is small.", "The remaining notes are on the crystal's structure and ground state.", "The crystal lies 43 meV per atom above another structure of this formula, one from the Materials Project in space group Cmmm."]}, "run_times": {"this_property": ["r²SCAN single point with electric field gradients, 2 runs (2 atoms): 9 s (14,112 k-points) and 20 s (37,004 k-points) on 4 vCPUs (AMD EPYC).", "r²SCAN single point (2 atoms, 7,514 k-points): 7 s on 4 vCPUs (AMD EPYC).", "Together these used 2.4 vCPU-minutes."]}}